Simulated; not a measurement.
{"formula": "Sr3Nb4O12", "space_group": "Im-3", "property": "surface energy and work function", "of": {"face": "(1 1 0)", "terminations": ["half a plane of O, with 2 O at 0.11 Å and Sr2Nb2O2 at 1.44 Å beneath it as cut", "half a plane of O, with O at 1.27 Å beneath it as cut"]}, "method": {"name": "r²SCAN on a slab", "program": "dft", "known_error": "In our r²SCAN tests, work functions were 0.2 eV too low on average and up to 0.7 (37 faces of 16 crystals), and five elements' mean surface energies within 21% of measurement; compounds' are untested."}, "notes": ["The surface stress is rough: in our test on one face of a metal, it went from 0.8 to 1.9 N/m with the mesh and the thickness.", "The cut leaves half of one plane on each side, and a face that ends in a whole plane can have very different values.", "The cut breaks 17.7 Sr–O (2.71 to 2.94 Å) and 8.9 Nb–O (2.00 Å) bonds per nm², for the two new faces together.", "The slab's two sides differ, so its energy and stress are their means, and any pair of numbers is in the order of the terminations.", "The slab is bare and stoichiometric. A learned potential (PET-OMat) chose its cut and starting positions, from which r²SCAN relaxed it, with its middle held. A reconstruction may have been missed, and no other thickness was tried."], "values": {"mean_surface_energy_J_per_m2": 1.51, "work_function_eV": [3.99, 3.0], "mean_tensile_surface_stress_averaged_over_directions_N_per_m": 0.3, "outer_atoms_move_out_from_slab_middle_A": [{"O": -0.13}, {"O": -0.15}]}, "structure": {"cell": {"a": 7.994}, "sites": [["Sr", "6b", 0, 0.5, 0.5], ["Nb", "8c", 0.25, 0.25, 0.25], ["O", "24g", 0, 0.2458, 0.2661]], "relaxed_in": "r²SCAN", "starting_structure": "a calculated one from the Alexandria database", "slab": {"atoms": 76, "thickness_A": 11.3, "surface_cell": {"a": 6.92, "b": 13.26, "gamma": 100.0}}}, "ground_state": {"method": "r²SCAN", "program": "dft", "energy_above_hull_meV_per_atom": 2, "magnetic_order": "none"}, "notes_on_the_results": {"notes": ["Another cut of this face gives 1.43 J/m², as the mean of its two sides."]}, "run_times": {"this_property": ["The learned potential PET-OMat, first guess at the structure, which DFT may not use (19 atoms): 11 s on 4 vCPUs (AMD EPYC).", "The learned potential PET-OMat, screening and relaxations of candidate slabs, 4 runs: from 1.9 min (at most 112 atoms, 1 face) to 3.2 min (at most 200 atoms, 2 faces) on 16 vCPUs, summing to 11 min.", "r²SCAN relaxation in a fixed cell, 3 runs (cell with vacuum): from 66 s (57 atoms, 25 k-points, 7 steps) to 4.5 min (76 atoms, 24 k-points, 9 steps) on 16 vCPUs (AMD EPYC), summing to 6.7 min.", "r²SCAN single point, 5 runs: from 2.0 min (57 atoms, 49 k-points, cell with vacuum) to 14 min (38 atoms, 64 k-points, cell with vacuum) on 4 vCPUs, summing to 28 min.", "r²SCAN single point (76 atoms, 40 k-points, cell with vacuum): 9 s on one H100 GPU.", "r²SCAN relaxation in a fixed cell, 2 runs (76 atoms, cell with vacuum): 3.9 min (18 k-points, 8 steps) and 6.5 min (24 k-points, 12 steps) on 16 vCPUs (AMD EPYC).", "r²SCAN single point, 3 runs: from 2.1 min to 3.2 min (both of those: 76 atoms, 40 k-points, cell with vacuum) on 16 vCPUs (AMD EPYC), summing to 7.7 min.", "Together these used 11 vCPU-hours and 9 s of an H100.", "These runs were for 5 cuts of its faces together."]}}